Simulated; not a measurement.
{"formula": "TlLa2IO8", "space_group": "C2/m", "property": "relaxed structure and formation energy", "method": {"name": "r²SCAN", "program": "our DFT code", "known_error": "On oxides and halides in our tests, it missed measured formation enthalpies by 0.07 eV per atom and volumes by 1% on average. Its competing phases and elements may have used any of our builds. Put on one zero, their energies agreed within 0.13 meV per atom in nine of ten, but about one magnetic run in fifty ended in another state."}, "notes": ["A learned potential took the relaxation's first steps, and DFT finished it. No distortion of lower symmetry was looked for, except any that an order of spins or orbitals brings, so the crystal may be unstable against one.", "The values with spin–orbit coupling rest on a further run, with no atom moved. All the others leave it out. In our tests on six compounds, our DFT code and VASP differed by 0.01 eV per atom on average in the coupling's effect on the formation energy.", "The hull is built from a list of measured and predicted phases of these elements, in the same method. Most of those were relaxed by a learned potential and then loosely by DFT, which in a few left the potential's cell as it was.", "Without spin–orbit coupling, which lowers free atoms of Tl, Pb, Bi and Po, the cohesive energy is too high.", "A label such as O1 counts that element's sites, in the structure's order.", "Our list of phases has no other structure of this formula, so none was compared.", "The gap in r²SCAN is typically 20 to 30% too narrow, by our tests."], "values": {"formation_energy_eV_per_atom": -1.883, "energy_above_hull_meV_per_atom": 69, "cohesive_energy_eV_per_atom": 4.71, "band_gap_eV": 2.02, "gap_is_direct": true, "least_direct_gap_eV": 2.02, "density_g_per_cm3": 6.71, "volume_Å3_per_atom": 15.21, "magnetic_order": "none", "formation_energy_with_spin_orbit_eV_per_atom": -1.871, "band_gap_with_spin_orbit_eV": 2.04, "least_direct_gap_with_spin_orbit_eV": 2.04, "dimensions_of_bonding": 3, "is_polar": false, "nearest_neighbours_Å": {"I–O": 1.87, "Tl–O": 1.98, "La–O": 2.38}, "neighbours": {"Tl": "6 O (2 at 1.98 and 4 at 2.72 Å, the nearest two 180° apart)", "La": "8 O (6 at 2.38 to 2.47 and 2 at 3.03 Å)", "I": "6 O (2 at 1.87 and 4 at 1.90 Å) [IO₆ octahedron, angles 84 to 96°]", "O1": "1 I at 1.87 Å and 2 La at 2.38 and 2.43 Å", "O2": "1 Tl at 1.98 Å and 2 La at 2.40 and 2.41 Å", "O3": "1 I at 1.90 Å, 2 La at 2.47 and 3.03 Å and 1 Tl at 2.72 Å"}, "shortest_distances_of_other_pairs_Å": {"Tl–La": 3.68, "La–La": 3.7}, "lowest_mixture_of_other_formulas": [{"formula": "La3IO8", "space_group": "Cmcm", "share_of_atoms": 0.646, "formation_energy_eV_per_atom": -2.619, "structure_is_by_analogy": true}, {"formula": "Tl6IO12", "space_group": "R-3", "share_of_atoms": 0.264, "formation_energy_eV_per_atom": -0.712, "structure_is_from": "Alexandria"}, {"formula": "La(IO3)3", "space_group": "Cc", "share_of_atoms": 0.068, "formation_energy_eV_per_atom": -1.065, "structure_is_from": "the Materials Project"}, {"formula": "O2", "space_group": "C2/m", "share_of_atoms": 0.023, "formation_energy_eV_per_atom": -0.028, "structure_is_from": "the Materials Project"}], "energy_above_that_mixture_meV_per_atom": 69}, "structure": {"cell": {"a": 6.714, "b": 7.244, "c": 7.511, "beta": 92.47}, "sites": [["Tl", "2a", 0, 0, 0], ["La", "4i", 0.4526, 0, 0.7405], ["I", "2c", 0, 0, 0.5], ["O", "4i", 0.2726, 0, 0.4603], ["O", "4i", 0.2952, 0, 0.0212], ["O", "8j", 0.0457, 0.1757, 0.6847]], "relaxed_in": "r²SCAN", "before_relaxation": {"source": "a calculated one from the Alexandria database", "space_group": "C2/m", "cell": {"a": 6.791, "b": 7.328, "c": 7.539, "beta": 92.15}, "sites": [["Tl", "2a", 0, 0, 0], ["La", "4i", 0.4582, 0, 0.7414], ["I", "2c", 0, 0, 0.5], ["O", "4i", 0.2748, 0, 0.4648], ["O", "4i", 0.2969, 0, 0.019], ["O", "8j", 0.0405, 0.1764, 0.6865]]}}, "notes_on_the_results": {"notes": ["Through its 6 O, Tl shares faces with 2 La, edges with 2 I, and corners with 6 La. Through its 8 O, La shares faces with 1 Tl and 1 I, edges with 2 La, and corners with 3 Tl, 4 La and 3 I. Through its 6 O, I shares faces with 2 La, edges with 2 Tl, and corners with 6 La.", "The formation energy is relative to hcp Tl, double hcp La, solid I₂ and O₂ molecules.", "The relaxed crystal is itself among the listed phases, one from Alexandria.", "No moments survive from a start with parallel spins.", "The band gap is direct, at Γ."]}, "run_times": {"relaxation_and_ground_state": ["The learned potential PET-MAD, first guess at the structure, which DFT may not use (12 atoms): 12 s on 4 vCPUs (AMD EPYC).", "Our DFT code, r²SCAN single point, 3 runs (12 atoms): from 13 s (32 k-points) to 43 s (216 k-points) on 4 vCPUs (Intel Xeon), summing to 70 s.", "Our DFT code, r²SCAN relaxation (12 atoms, 75 k-points, 6 steps): 6 s on 16 vCPUs (AMD EPYC).", "Our DFT code, r²SCAN single point with band energies (12 atoms, 75 k-points, bands at 116 k-points): 10 s on 16 vCPUs (AMD EPYC).", "Our DFT code, r²SCAN single point with band energies (12 atoms, 75 k-points, bands at 5 k-points): 10 s on 4 vCPUs (AMD EPYC).", "Our DFT code, r²SCAN+SOC single point with band energies (12 atoms, 32 k-points, bands at 11 k-points): 8 s on 16 vCPUs (AMD EPYC).", "Together these used 13 vCPU-minutes."]}}